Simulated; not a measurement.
{"formula": "Ag3Cr(NH3)6(CN)6·2H2O", "space_group": "P-1", "property": "refractive index and optical absorption", "method": {"name": "r²SCAN+rVV10 by independent particles, moved to HSE06's gap, without excitons, local fields, phonons or spin–orbit coupling", "program": "dft", "known_error": "We have no test on magnets, and in our tests on 54 other crystals with direct gaps over 1.2 eV, it missed the refractive index measured below the gap by 3% on average."}, "notes": ["In a magnet one shift for all transitions is crude, and those within an ion's own shell, which colour many such crystals, are missing.", "The onsets share the error of HSE06's gap. In our tests on 44 magnetic insulators of 3d metals, HSE06 missed the measured gap, mostly an edge of absorption, by 0.7 eV on average, and was usually too wide.", "Coordinates of k are in the reciprocal axes of the conventional cell.", "The remaining notes are on the crystal's structure and ground state.", "Without a U, the gap in r²SCAN+rVV10 of a compound with moments on an open d shell can be several times too narrow.", "r²SCAN+rVV10 can choose the wrong magnetic order, or give one to a crystal that really has none."], "caution": "The crystal's structure or ground state is in some doubt; see the notes after the results.", "structure": {"cell": {"a": 6.945, "b": 7.824, "c": 8.831, "alpha": 88.46, "beta": 88.83, "gamma": 74.87}, "sites": [["Ag", "1a", 0, 0, 0], ["Ag", "2i", 0.4431, 0.8051, 0.9742], ["Cr", "1g", 0, 0.5, 0.5], ["C", "2i", 0.0883, 0.2167, 0.0622], ["C", "2i", 0.3846, 0.9349, 0.7686], ["C", "2i", 0.4654, 0.6737, 0.1798], ["O", "2i", 0.1551, 0.9798, 0.3758], ["N", "2i", 0.0138, 0.3514, 0.7007], ["N", "2i", 0.1487, 0.334, 0.1005], ["N", "2i", 0.1453, 0.6677, 0.6002], ["N", "2i", 0.2721, 0.3415, 0.429], ["N", "2i", 0.3458, 0.0041, 0.6508], ["N", "2i", 0.4765, 0.605, 0.299], ["H", "2i", 0.0627, 0.5726, 0.2137], ["H", "2i", 0.0516, 0.7879, 0.6276], ["H", "2i", 0.0433, 0.7555, 0.3105], ["H", "2i", 0.1563, 0.3016, 0.7369], ["H", "2i", 0.2507, 0.6937, 0.5277], ["H", "2i", 0.2576, 0.2889, 0.3267], ["H", "2i", 0.2199, 0.9883, 0.4721], ["H", "2i", 0.2194, 0.6135, 0.6954], ["H", "2i", 0.3342, 0.2393, 0.5015], ["H", "2i", 0.2643, 0.9555, 0.3032], ["H", "2i", 0.3724, 0.4153, 0.4106]], "relaxed_in": "r²SCAN+rVV10", "starting_structure": "a calculated one from the Materials Cloud three-dimensional crystals database, as copied in the data set Massive Atomic Diversity"}, "values": {"refractive_index_at_long_wavelengths": 1.72, "electronic_permittivity": 2.97, "refractive_index_at_589_nm": 1.76, "refractive_index_at_589_nm_by_polarisation": {"at 52° from b": 1.72, "at 27° from a": 1.75, "at 32° from c": 1.81}, "birefringence_at_long_wavelengths": 0.09, "birefringence_at_589_nm": 0.082, "abbe_number": 27, "onset_of_direct_absorption_at_1_per_μm_eV": 4.29, "onset_above_band_gap_eV": 0.01, "onset_of_direct_absorption_at_10_per_μm_eV": 4.36, "direct_absorption_at_589_nm_per_μm": 0, "efficiency_of_an_ideal_solar_cell_0.5_μm_thick_by_direct_absorption_percent": 0.0}, "ground_state": {"method": "r²SCAN+rVV10", "program": "dft", "energy_above_hull_meV_per_atom": 151, "magnetic_order": "ferromagnetic", "kind_of_order_is_decided_in_this_method": false}, "notes_on_the_results": {"notes": ["Every transition is moved up by 1.04 eV, which makes the least direct gap 4.29 eV, as in HSE06. That is also its band gap, to within 0.02 eV.", "The transition across r²SCAN+rVV10's least direct gap, at a point near k = (0.1, −0.29, 0.21), is weak: its Kane energy 2|p|²/m is 0.40 eV, as a mean over polarisations. That is summed over the 2 transitions within about 0.03 eV of the lowest. The first transition at that point whose mean Kane energy is 1 eV or more lies 0.61 eV higher. But absorption is strong just above that gap, so the transition across the least direct gap doesn't describe the edge.", "Some polarisation reaches 1 per μm at 4.29 eV, and at 4.39 eV all of them do, a spread of 0.10 eV. The first polarisation lies at 52° from a and the last at 41° from c, 86° apart.", "Up to 11 eV, the mean ε₂, smoothed, has 5 peaks, of which the lowest in energy and the most prominent are 2.6 at 4.8 eV, 2.9 at 7.0 eV, 3.1 at 8.1 eV and 2.7 at 9.9 eV.", "The remaining notes are on the crystal's structure and ground state.", "The crystal's relaxation moved far from the starting structure.", "The magnetic order is undecided, since the lowest states are too close to rank with confidence."]}, "run_times": {"this_property": ["HSE06 single point with band energies (46 atoms, 12 k-points, bands at 11 k-points, spin-polarised): 97 s on 16 vCPUs (AMD EPYC).", "r²SCAN+rVV10 single point with independent-particle optics, 2 runs (46 atoms, 96 k-points, spin-polarised): 1.8 min (1 k-point for the optics, 70 empty bands) and 34 min (117 empty bands) on 16 vCPUs (AMD EPYC).", "Together these used 10 vCPU-hours."]}}